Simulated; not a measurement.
{"film": "amorphous In–Zn oxide (In:Zn = 2:1)", "defect": "two H in an oxygen vacancy", "method": "Plane-wave PAW DFT in VASP 6.6.1, with the potentials In_d, Ga_d_GW, Zn, O and H, at 450 eV, in a periodic amorphous cell of about 72 metal atoms, made self-consistent at the one k-point (¼, ¼, ¼). Each run begins with a rough one in PBEsol, which in a charged cell gives a BRMIX warning, as it starts from neutral atoms. Every run is a single point at a structure that r²SCAN relaxed in our DFT code, in a cell that a learned potential had quenched. A defect's structure is a minimum from a search about one site. It needn't be the lowest there, nor its charge the stable one. The cell has one defect for about 100 O, and a uniform background cancels any charge. Its O are matched to the perfect film's by the least movement, which also names any vacant site, and a distance from the defect is from the nearest of that site and its H. r²SCAN and LAK are meta-GGAs, and HSE06 is a screened hybrid. A shift is a core electron's binding energy, as XPS sees it, less its element's mean in the perfect cell. An initial-state shift has no hole, and is that of the depth of r²SCAN's 1s level, for the metals too. A shift with the hole comes from the cost in total energy of taking an electron from one atom's O 1s, In 3d, Ga 2p or Zn 2p shell and out of the cell, while the valence electrons relax, without spin, and the atoms and the other core electrons are held. That cost less the 1s level's depth is set against its mean over eight O, or two atoms of that metal, drawn at random from the perfect cell, and the difference is added to the initial-state shift. A defect's cell is aligned with the perfect one on the levels of the half of the atoms that lie furthest from the defect. The atoms described are any hydroxyl's O, the nearest metal to any H on metal and, where electrons are trapped, the nearby metal or pair of metals whose spheres gain most s electrons in r²SCAN. Beside an H, those must also match the metals that hold the electrons in our DFT code. If that leaves no O or no metal, the most changed one is added, which is that within 4 Å whose 1s level the defect moves most, up or down. In, Ga and Zn count as bonded to O within 2.65, 2.35 and 2.5 Å, and to H within 2.45, 2.2 and 2.25, and H to O within 1.3.", "film's_making": "The film is modelled by 8 cubic, periodic and stoichiometric cells of 168 atoms, with no surface and no hydrogen of their own. A learned potential cooled each from a melt, at 30 K/ps from 1,900 to 700 K, at no pressure. Most compositions were cooled more slowly, but those like this one then tend to crystallise. r²SCAN relaxed the cells to zero pressure, though a cube keeps a shear stress of about 1 GPa, and aged them: it put a vacancy (neutral, and +2) or a proton at each O, or a hydride beside each metal atom, relaxed, undid that and relaxed again, and kept any form that was over 0.04 eV lower with no O–O or metal–metal bond. A wider search can still find lower ones. A sputtered or ALD film isn't made so, and its structure may differ.", "known_errors": "An initial-state shift can have the wrong sign beside a defect: in our first 450 or so defects, r²SCAN's hole added 0.4 to 1.0 eV at a hydroxyl, and took 0.3 to 1.0 eV from a metal with trapped electrons, 0.2 ± 0.1 from a hydride's metal and 0.1 ± 0.2 from an O beside a vacancy. Beside a charged defect that was alone, with no free carriers, the shifts would be roughly 0.2 eV higher for each positive charge and lower for each negative one, which can be 100% of them, and that isn't added. The few drawn atoms leave the zero of the shifts with a hole unsure by about 0.04 eV, or 8% of a shift of 0.5 eV. In five defects' cells, a cutoff of 600 eV or four k-points moved r²SCAN's shifts by at most 0.01 eV, or 2% of their mean size. Between gases, such shifts were within about 5% of those of PySCF with all electrons, though each metal had only two or three gases. No larger cell was tried, and no second code has repeated a film.", "lab_check": "Against hydroxyls' measured O 1s shifts in eight crystalline hydroxides and oxyhydroxides, r²SCAN's were 14% (0.16 eV) off on average, mostly too small, which passes our bar of 25%. LAK's and HSE06's were 12% off. In amorphous InGaZnO₄, ZnGa₂O₄ and ZnAl₂O₄, seven separations of O 1s from a metal's line, less the same in that metal's own oxide, were 92% (0.23 eV) off in r²SCAN, which misses that bar, though the sources themselves scatter by 0.1 to 0.3 eV. The shifts of metal–metal bonds in GaSe and InSe had the right sign and were 33% too small, but are too few for a test. No shift at a vacancy or a hydride was checked.", "series": "XPS shifts: pairs of H in oxygen vacancies in amorphous In–Zn oxide (In:Zn = 2:1)", "cell": {"name": "cell 2, site 93", "atoms_with_no_defect": "In48 Zn24 O96", "side_Å": 13.0, "film's_density_g/cm³": 6.48}, "charge": "+2", "hydrogen_is": "one H on metal and a hydroxyl", "metals_about_the_vacant_site_in_the_perfect_film": "In4", "atoms_within_4_Å_of_the_defect_or_described_below,_by_their_numbers_in_this_cell,_xyz_in_Å": "the vacant site: 0.34 -0.10 -0.07; H 167: 0.00 0.00 0.00; H 168: 1.97 -1.36 -1.11; O 90: 2.18 -2.22 -0.69; In 2: -1.24 -0.59 1.20; O 145: 1.70 0.28 -2.30; In 0: 0.05 1.40 -1.61; O 153: 0.59 2.38 0.14; In 45: 0.18 -3.10 -0.71; In 39: 3.83 0.23 -1.96; O 117: 3.94 -1.73 -2.89; In 47: 2.21 1.36 1.17; O 129: -1.69 0.36 -2.05; O 130: -0.26 -2.45 1.16; In 17: 3.90 -2.23 0.76; O 158: -0.35 -2.13 -2.55; In 24: 3.13 -3.77 -2.29; Zn 60: 0.68 -0.60 -3.68; O 154: -2.52 1.12 1.26; O 164: 2.71 -0.73 1.77; O 135: 0.00 -0.01 3.04; O 144: 1.13 -4.31 -2.12; O 86: -2.98 -1.23 -0.49; O 128: 5.20 -0.90 -0.55; O 138: 3.66 1.40 -0.26; O 99: 4.55 -3.69 -0.74; In 26: 1.13 -1.99 2.75; In 13: -1.33 3.04 1.13; In 12: -3.33 0.97 -0.78; O 115: -2.17 2.78 -0.78; In 30: -2.42 -1.74 -2.52; O 116: 1.50 -1.68 -5.05", "atoms": [{"line": "O 1s of atom 90", "is": "a hydroxyl's O", "neighbours_(and_how_many_O_each_metal_has)": "In at 2.19 Å (5 O), In at 2.25 Å (6 O), In at 2.42 Å (6 O); H at 0.979 Å", "from_the_defect_Å": 0.98, "in_the_perfect_film": "In at 2.04 Å (5 O), In at 2.12 Å (6 O), In at 2.30 Å (6 O), In at 2.42 Å (6 O)", "moved_from_there_Å": 0.6, "initial-state_shift_in_r²SCAN_eV": 0.62, "of_which_the_change_from_the_perfect_film_eV": 1.29, "shift_with_the_hole_eV": {"r²SCAN": 1.44, "LAK": 1.61, "HSE06": 1.45}}, {"line": "In 3d of atom 2", "is": "the nearest metal to an H on metal", "neighbours": "O at 2.10, 2.14, 2.18, 2.30 and 2.50 Å; H at 1.83 Å; nearest metal In at 3.17 Å", "from_the_defect_Å": 1.83, "in_the_perfect_film": "O at 2.11, 2.12, 2.13, 2.18, 2.30 and 2.44 Å; nearest metal In at 3.14 Å", "moved_from_there_Å": 0.11, "initial-state_shift_in_r²SCAN_eV": 0.21, "of_which_the_change_from_the_perfect_film_eV": 0.16, "shift_with_the_hole_eV": {"r²SCAN": 0.03, "LAK": 0.04, "HSE06": 0.02}}], "other_atoms_within_4_Å": {"columns": "the atom (and its neighbours), its distance from the defect in Å, its initial-state shift in r²SCAN, and the change in that from the perfect film, in eV", "rows": ["O 145 (In2Zn) 2.04 0.03 0.49", "In 0 (4 O and 1 H, was 5 O) 2.14 0.17 0.42", "O 153 (In4) 2.46 0.71 0.46", "In 45 (5 O) 2.54 0.29 0.55", "In 39 (5 O, was 6 O) 2.59 0.03 0.43", "O 117 (In4) 2.68 0.07 0.23", "In 47 (5 O) 2.68 0.31 0.36", "O 129 (In4) 2.69 -0.33 0.14", "O 130 (In3) 2.72 0.04 0.23", "In 17 (6 O) 2.82 0.13 0.30", "O 158 (In3Zn) 2.84 0.13 0.04", "In 24 (6 O) 2.92 -0.03 0.14", "Zn 60 (4 O) 2.98 0.06 0.26", "O 154 (In4) 3.03 0.45 -0.01", "O 164 (In4) 3.04 0.23 0.23", "O 135 (In4) 3.04 0.08 0.01", "O 144 (In3Zn) 3.23 -0.08 0.07", "O 86 (In4) 3.26 0.57 -0.09", "O 128 (In3Zn) 3.30 0.09 0.27", "O 138 (In2Zn) 3.34 -0.44 0.27", "O 99 (In4) 3.49 -0.02 0.25", "In 26 (6 O) 3.49 0.08 0.08", "In 13 (5 O) 3.51 0.35 0.23", "In 12 (6 O) 3.56 0.14 0.11", "O 115 (In3) 3.61 -0.26 0.20", "In 30 (5 O) 3.90 0.17 -0.11", "O 116 (In2Zn2) 3.98 -0.28 0.00"]}, "initial-state_shifts_in_r²SCAN_of_the_cell's_94_O_other_than_a_hydroxyl's": {"mean_change_from_the_perfect_film_of_the_16_within_4_Å_eV": 0.18, "greatest_eV": {"here": 0.8, "at_the_same_sites_in_the_perfect_film": 0.72}, "number_over_+0.8_eV": {"here": 1, "at_the_same_sites_in_the_perfect_film": 0}}, "rough_addition_to_the_shifts_beside_the_defect_if_it_were_alone,_with_no_background_or_free_carriers,_as_a_point_charge_in_the_film's_calculated_static_permittivity_eV": 0.36, "mean_seconds_for_one_hole_on_16_vCPUs,_with_the_last_two_starting_from_r²SCAN's_orbitals": {"the start in PBEsol": 195, "r²SCAN": 378, "LAK": 433, "HSE06": 2168}, "run_times": ["r²SCAN ground state, with core levels and field gradients, in VASP, 2 runs (168 to 169 atoms): 664 to 731 s each on 16 vCPUs (AMD EPYC).", "single points with a core hole in r²SCAN, then LAK, then HSE06, in VASP, 2 runs (169 atoms): 2,790 to 3,560 s each on 16 vCPUs (Intel Xeon).", "LAK ground state, with core levels and field gradients, in VASP (169 atoms): 924 s on 16 vCPUs (AMD EPYC).", "HSE06 ground state, with core levels and field gradients, in VASP (169 atoms): 2,730 s on 16 vCPUs (AMD EPYC)."]}